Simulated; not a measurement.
{"formula": "Pd8AuSb2", "space_group": "Cm", "property": "orbital make-up of the electronic states", "method": {"name": "r²SCAN, with Löwdin's projections of the states", "program": "our DFT code", "known_error": "In our tests on 61 crystals, our DFT code and VASP agreed within 0.05 eV on a centre and 1 point on a share nine times in ten, but another choice of orbitals often changes a share by 10 to 60% of itself, and typically moves a centre by 0.1 eV, or by 0.3 for an early metal's d and 0.7 for a metal's p."}, "notes": ["Our DFT code projects the states on free atoms' orbitals, made orthogonal by Löwdin's method, and our own script averages over energy, so counts and shares are approximate.", "A shell's centre is the mean energy of the middle 80% of its filled states, over all its element's atoms, and its marks are the means around their 10% and 90% points. Its count includes its share of the bonds, so a formally empty shell has one too.", "Energies are from the Fermi level, and states are counted down to −12 eV, or −17 for Sb 5s and Sb 5p. A shell may have gaps between its marks, so its centre is a mean and needn't be a level. Weight in a distant band can pull a mark far out, and the centre too.", "Densities of states are of both spins, and are converged to about 5%, except beside narrow peaks and in dips. Those at the Fermi level are averaged over about 0.1 eV, so beside a steep edge they take in its tail.", "The rest of the states lies in shells that aren't named, such as most elements' outer s, or in no orbital, as between the atoms. Most metals' empty p shells aren't projected on, so their neighbours' counts and shares take in part of that weight.", "These states are calculated without spin–orbit coupling, which would split Au 5d and Sb 5p."], "structure": {"cell": {"a": 7.312, "b": 13.495, "c": 4.674, "beta": 126.79}, "sites": [["Pd", "2a", 0, 0, 0], ["Pd", "2a", 0.2413, 0, 0.7371], ["Pd", "4b", 0.068, 0.3659, 0.9456], ["Pd", "4b", 0.2832, 0.1721, 0.1565], ["Pd", "4b", 0.2927, 0.3111, 0.6593], ["Au", "2a", 0.5451, 0, 0.4602], ["Sb", "4b", 0.0172, 0.1566, 0.3819]], "relaxed_in": "r²SCAN", "starting_structure": "a calculated one from the Alexandria database"}, "values": {"filled_shells": {"Pd 4d": {"electrons_per_atom": 9.4, "centre_eV": -2.75, "lower_mark_eV": -4.9, "upper_mark_eV": -1.0}, "Au 5d": {"electrons_per_atom": 9.8, "centre_eV": -3.73, "lower_mark_eV": -5.0, "upper_mark_eV": -1.4}, "Sb 5s": {"electrons_per_atom": 1.5, "centre_eV": -10.39, "lower_mark_eV": -11.3, "upper_mark_eV": -3.4}, "Sb 5p": {"electrons_per_atom": 3.1, "centre_eV": -4.61, "lower_mark_eV": -6.2, "upper_mark_eV": -1.0}}, "states_at_the_fermi_level_per_eV_per_atom": 0.45, "mean_states_per_eV_per_atom_in_ranges_from_the_fermi_level": {"−1.5 to 0 eV": 1.19, "−0.3 to 0 eV": 0.46, "0 to 0.3 eV": 0.45, "0 to 1.5 eV": 0.36}, "shares_at_the_fermi_level_percent": {"Pd 4d": 57, "Sb 5p": 20, "Au 5d": 3, "Sb 5s": 3, "the rest": 16}, "states_at_the_fermi_level_per_eV_per_atom_of_its_element": {"Pd 4d": 0.35, "Au 5d": 0.16, "Sb 5s": 0.08, "Sb 5p": 0.5}}, "ground_state": {"method": "r²SCAN", "program": "our DFT code", "energy_above_hull_meV_per_atom": 53, "magnetic_order": "none"}, "notes_on_the_results": {"notes": ["Within 1.5 eV of the Fermi level the density of states, per eV and atom and averaged over about 0.1 eV, is highest (2.18) at −1.10 eV. Within 1.5 eV of the Fermi level it is lowest (0.28) at the upper end of that range."]}, "run_times": {"this_property": ["Our DFT code, r²SCAN single point with density of states (11 atoms, 8×8×8 k-mesh, 15×15×15 k-mesh for the density of states): 8.5 min on 16 vCPUs (Intel Xeon)."]}}